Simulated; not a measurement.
{"formula": "SiSeS", "space_group": "C2/m", "property": "point defect", "of": {"defect": "N on Se's site"}, "method": {"name": "r²SCAN+rVV10 supercell at one k-point, searched from several starting structures in PBEsol, corrected for its size, and set against HSE06's band edges", "program": "VASP 6.6.1, with our DFT code for the band edges and the permittivity, and pydefect 0.10.1 for the correction", "known_error": "Twenty-four acceptors' levels were 0.26 eV from measured ones on average, and mostly too deep, and localised holes were up to 0.8 eV too deep; formation energies were 0.5 eV off for Schottky and Frenkel pairs, nearly all in halides, and a like calculation of neutral oxygen vacancies was 0.8 eV off."}, "notes": ["Charges from +1 to −1 were calculated, in a supercell of 48 atoms whose images lie 11.4 Å apart. There, at one mean-value k-point, away from Γ, VASP relaxed eight defect structures with PBEsol, and then, with r²SCAN+rVV10, the best at each charge that the defect held. A relaxation stops, often at its first step in the second functional, once it is predicted to gain under 4 meV more in the first or 8 meV in the second, and that gain is counted. One that runs out of steps may have up to 50 meV left. The size correction (after Kumagai and Oba) uses a static permittivity of 3.7 to 8.4 by axis.", "N₂ is taken as no richer than at 1000 K and 1 bar, and all else is at 0 K.", "The remaining notes are on the crystal's structure and ground state.", "The gap in r²SCAN+rVV10 is typically 20 to 30% too narrow, by our tests."], "caution": "Some of these results are doubtful; see the notes after them.", "structure": {"cell": {"a": 11.296, "b": 5.684, "c": 5.688, "beta": 120.38}, "sites": [["Si", "4g", 0, 0.2439, 0], ["Se", "4i", 0.3734, 0, 0.6543], ["S", "4i", 0.1137, 0, 0.9046]], "relaxed_in": "r²SCAN+rVV10", "starting_structure": "a calculated one from the Open Quantum Materials Database"}, "values": {"host_band_gap_eV": 3.14, "stable_charges": [0, -1], "further_charges_may_be_stable": true, "transition_levels": [{"charges": "0/-1", "above_valence_band_eV": 1.41, "below_conduction_band_eV": 1.73, "kind": "hole localised at the defect"}], "formation_energy_with_fermi_level_at_valence_band_top_eV": {"0": 2.43, "-1": 3.85}, "formation_energy_with_fermi_level_in_mid_gap_eV": 2.28, "growth_for_these_energies": {"favours_the_defect": "most", "chemical_potentials_from_elements_at_0_K_eV": {"N": -1.22, "Se": 0.0}, "in_equilibrium_with": ["the phases into which the crystal would decompose, in its place", "elemental Se", "solid SiSe₂ (structure by analogy)", "solid Si₃N₄ from the Materials Project"]}, "unpaired_electrons": {"0": 1, "-1": 0}, "capture_of_a_carrier": {"charge_before": 0, "captures": "electron", "zero_phonon_line_eV": 1.73, "relaxation_energy_eV": 0.72, "mean_phonon_energy_meV": 51, "huang_rhys_factor": 14.0, "classical_barrier_to_nonradiative_capture_eV": 0.36, "emission_peak_if_radiative_eV": 1.01, "emission_width_at_300_K_eV": 0.52}}, "ground_state": {"method": "r²SCAN+rVV10", "program": "our DFT code", "energy_above_hull_meV_per_atom": 15, "magnetic_order": "none"}, "notes_on_the_results": {"notes": ["Aligned by the mean electrostatic potential, HSE06's valence-band top lies 0.38 eV below r²SCAN+rVV10's, and its conduction-band bottom 0.28 eV above r²SCAN+rVV10's, whose gap is 2.49 eV with the supercell's settings. Unless it is said below, a deep level stays put while those edges move, so its depth changes by that edge's shift.", "At the level (0/−1) the hole is localised on and around one N (one with 2 Si neighbours). Its energy is taken from the orbital that it empties, in the distorted cell with that orbital filled, since r²SCAN would spread it out, and moves with the valence-band top from r²SCAN to HSE06. It isn't known whether the defect can turn positive, since no starting structure put a second hole into the first one's distortion.", "At a charge of −1, it has 2 Si at 1.68 Å, where Se had 2 Si at 2.28 Å, and lies 0.7 Å off the site. At a charge of 0 the defect has the localised hole. 56% of its orbital is on one N, with 32% on one Se nearby. The N's 2 bonds to Si, of 1.68 Å, lengthen by 0.02 Å. The angle between those two bonds opens from 99° to 111°.", "These energies put the crystal 15 meV per atom above its competing phases of other formulas, which is within the functional's error, so it is taken as level with them, which narrows the chemical potentials' range or fixes them.", "At a charge of 0 the defect can capture an electron from the conduction-band bottom, which frees 1.73 eV. The atoms then move, by 4.1 amu^½ Å in mass-weighted distance, and give 0.72 eV to phonons, so the emission peaks at 1.01 eV. Of that relaxation, 0.08 eV is the correction for the cell's size, mostly for the ions' polarisation beyond it. The motion and its forces are only those within the cell. By the forces that set off that motion, the phonons' mean energy is 51 meV, and so the Huang–Rhys factor is 14. That makes the band 0.45 eV wide at half its height in the cold, and 0.52 eV at 300 K. The two states' parabolas cross 0.36 eV up, which is the classical barrier to capture without light. Any error in HSE06's gap passes into these energies. Stiff modes rule the phonons' mean energy, so the Huang–Rhys factor is a lower bound. In our tests in GaN, this method's emission peaks were 0.15 to 0.9 eV too low.", "Only the nearest neighbours are listed, so longer bonds may be left out. HSE06 often makes so wide a gap too narrow, by a few tenths of an eV or, in the widest, by over 2 eV, so levels may lie further from one edge or both than is given, and one just inside the true gap may be missed. The edges' error also passes into the formation energies of charged states, and of those with a shallow or localised carrier."]}, "run_times": {"this_property": ["Our DFT code, r²SCAN single point, 2 runs (6 atoms): 7 s (60 k-points) and 10 s (245 k-points) on 4 vCPUs (AMD EPYC).", "Our DFT code, r²SCAN single point with band energies, 4 runs (6 atoms): from 6 s (60 k-points, bands at 15 k-points) to 10 s (60 k-points, bands at 118 k-points) on 4 vCPUs (AMD EPYC), summing to 30 s.", "Our DFT code, HSE06 single point with band energies, 2 runs (6 atoms, 60 k-points): 33 s (bands at 3 k-points) and 37 s (bands at 1 k-point) on 16 vCPUs (AMD EPYC).", "Our DFT code, r²SCAN DFPT Γ-point phonons, permittivity and Born charges with their ground state (6 atoms, 120 k-points, further k-points of its own for the field's response): 21 s on 16 vCPUs (AMD EPYC).", "pydefect, finite-size charge corrections, 15 runs: 2 to 3 s each on 4 vCPUs, summing to 39 s.", "Its runs, timed or not, include those on the perfect crystal, and any on an element, but not those behind its hull of competing phases."]}}